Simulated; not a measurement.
{"formula": "ZnGa2Al", "space_group": "P4/mmm", "property": "orbital make-up of the electronic states", "method": {"name": "r²SCAN, with Löwdin's projections of the states", "program": "our DFT code", "known_error": "In our tests on 61 crystals, our DFT code and VASP agreed within 0.05 eV on a centre and 1 point on a share nine times in ten, but another choice of orbitals often changes a share by 10 to 60% of itself, and typically moves a centre by 0.1 eV, or by 0.3 for an early metal's d and 0.7 for a metal's p."}, "notes": ["Our DFT code projects the states on free atoms' orbitals, made orthogonal by Löwdin's method, and our own script averages over energy, so counts and shares are approximate.", "A shell's centre is the mean energy of the middle 80% of its filled states, over all its element's atoms, and its marks are the means around their 10% and 90% points. Its count includes its share of the bonds, so a formally empty shell has one too.", "In our tests against measurement (in arXiv:1505.05245 and arXiv:2007.11150), r²SCAN put the d states of Zn and Cd 1.6 to 3.2 eV too high.", "Energies are from the Fermi level, and states are counted down to −17 eV. A shell may have gaps between its marks, so its centre is a mean and needn't be a level. Weight in a distant band can pull a mark far out, and the centre too.", "Densities of states are of both spins, and are converged to about 5%, except beside narrow peaks and in dips. Those at the Fermi level are averaged over about 0.1 eV, so beside a steep edge they take in its tail.", "The rest of the states lies in shells that aren't named, such as most elements' outer s, or in no orbital, as between the atoms. Most metals' empty p shells aren't projected on, so their neighbours' counts and shares take in part of that weight."], "structure": {"cell": {"a": 2.878, "c": 7.84}, "sites": [["Zn", "1a", 0, 0, 0], ["Ga", "2h", 0.5, 0.5, 0.2469], ["Al", "1b", 0, 0, 0.5]], "relaxed_in": "r²SCAN", "starting_structure": "a calculated one from the Alexandria database"}, "values": {"filled_shells": {"Zn 3d": {"electrons_per_atom": 10.0, "centre_eV": -7.93, "lower_mark_eV": -8.4, "upper_mark_eV": -7.5}, "Ga 4s": {"electrons_per_atom": 1.3, "centre_eV": -5.89, "lower_mark_eV": -10.5, "upper_mark_eV": -1.1}, "Ga 4p": {"electrons_per_atom": 2.3, "centre_eV": -4.42, "lower_mark_eV": -9.2, "upper_mark_eV": -0.9}, "Al 3p": {"electrons_per_atom": 1.8, "centre_eV": -5.14, "lower_mark_eV": -10.1, "upper_mark_eV": -0.9}}, "states_at_the_fermi_level_per_eV_per_atom": 0.34, "mean_states_per_eV_per_atom_in_ranges_from_the_fermi_level": {"−1.5 to 0 eV": 0.31, "−0.3 to 0 eV": 0.31, "0 to 0.3 eV": 0.34, "0 to 1.5 eV": 0.36}, "shares_at_the_fermi_level_percent": {"Ga 4p": 36, "Ga 4s": 18, "Al 3p": 17, "Zn 3d": 1, "the rest": 29}, "states_at_the_fermi_level_per_eV_per_atom_of_its_element": {"Zn 3d": 0.012, "Ga 4s": 0.12, "Ga 4p": 0.25, "Al 3p": 0.23}}, "ground_state": {"method": "r²SCAN", "program": "our DFT code", "energy_above_hull_meV_per_atom": 101, "magnetic_order": "none"}, "notes_on_the_results": {"notes": ["Within 1.5 eV of the Fermi level the density of states, per eV and atom and averaged over about 0.1 eV, is highest (0.39) at +0.95 eV. Within 1.5 eV of the Fermi level it is lowest (0.30) at −0.95 eV."]}, "run_times": {"this_property": ["Our DFT code, r²SCAN single point with density of states (4 atoms, 720 k-points, 4,761-point k-mesh for the density of states): 14 s on 4 vCPUs (AMD EPYC)."]}}